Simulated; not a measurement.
{"property": "XPS core-level shifts at a defect", "host": "monoclinic HfO₂", "formula": "HfO2", "space_group": "P2_1/c", "defect": "La on a site of Hf", "symbol": "La_Hf(-1)", "charge": -1, "series": ["Core-level shifts of the host's atoms around a guest on a site of Hf in monoclinic HfO₂"], "method": "Every value is calculated by DFT, and not measured, in the plane-wave PAW program VASP 6.6.1. The cell has 144 sites, on a lattice from r²SCAN in our DFT code, with one mean-value k-point, a cutoff of 410 eV and the PAW files Hf_sv_GW, La and O. The start is the lowest state of this charge in an earlier search of many sites, shapes and spins, in r²SCAN and HSE06. Its relaxation is in the meta-GGA r²SCAN, as a closed shell. That state's bonds, charges and core levels are used to choose at most three atoms, within 5.5 Å of the defect. On that structure, r²SCAN, the screened hybrid HSE06 and the GGA PBEsol give each one's binding energy as the difference of two total energies (ΔSCF), without and with a whole core hole. Its electron leaves the cell, the valence electrons relax, and the atoms and the other core electrons are held. The hole has no spin, and there is no spin–orbit coupling. Such an energy holds a constant of the PAW file, so only its shift is given, from a reference in the same supercell. Our own code aligns each cell with the perfect one by its far atoms' core levels, and takes out the potential of a charged defect's images, as Kumagai and Oba's point charges (Phys. Rev. B 89, 195205) in the crystal's calculated static permittivity. Bader charges are from critic2, with the smooth valence density summed in the whole density's basins, so they can differ from all-electron ones. The warm-ups start from neutral atoms' density, which in a charged cell draws a harmless warning from VASP's mixer (BRMIX).", "definitions": "A positive shift is to a higher binding energy. It's that between two peaks of one sample, with one Fermi level, in the limit of few defects. A defect that moves the Fermi level also moves all the peaks together, which isn't counted. A charged defect's own potential is counted, with no screening by free carriers or by a nearby defect of the other sign. The initial-state part is from the Kohn–Sham core level in the ground state, and the screening part is the rest, which is negative where the electrons screen the hole better than at the reference. The final state is the one that an SCF with a closed shell reached, and there are no satellites, widths or intensities. Few atoms lie beside a dilute defect, so a shift doesn't show that its peak could be seen. A small v is a vacancy.", "lab_check": "This method missed its lab check, whose mark was a mean miss of 25%. On 36 shifts of a host's atom with one or two known bonds changed, r²SCAN's mean miss was 0.63 eV, or 56% of the measured shifts' mean size (59% in HSE06 and 52% in PBEsol). Of the 34 that were measured at 0.3 eV or more, it gave 33 the right sign and 1 almost no shift, but it gave the smaller shift of Si–H in silicon the wrong sign. All are lines of O, C, Si, Ge or As, so no metal's line was checked, and none was measured at a lone defect in a bulk crystal. They are of the same bond at a surface, at an interface or in a film, where its strain, screening and charge differ. Our shift was too large in 13 of the 14 where our defect was charged (mostly O–H), and too small in 15 of the 22 where it was neutral. On 6 shifts between two forms of a guest, mostly in heavily doped or implanted samples, r²SCAN's mean miss was 2.55 eV (89%), with every sign right. Most of that miss is from two shifts in SiO₂ between forms of opposite charge, which it made about 2.5 times too large.", "known_error": "In our tests in r²SCAN, a cell about twice as large moved 35 shifts at 16 charged defects by a mean 0.02 eV (1.5% of their mean size) and at most 0.08, and 12 shifts at 6 neutral ones by a mean 0.04 eV (6%) and at most 0.15, at a deep defect in silicon. A cutoff of 600 eV with harder PAW files for the light elements moved 20 shifts by a mean 0.01 eV (0.7%). Like atoms' core levels in the perfect cells differ by up to 0.04 eV, and mostly by under 0.01, so a shift of under 0.1 eV means little. Searching 61 defects again, with three times the random moves, found a lower state at 7 of their 183 stable charges (4%).", "notes": ["La's own line isn't given, as charge that falls into its 4f shell splits that line.", "In our tests on a few gas molecules, this PAW file for Hf, with its frozen core, made Hf 4f shifts from the HfO₂ molecule's line about 0.3 eV (19%) larger than all-electron ΔSCF's in PySCF."], "lines": [{"line": "O 1s", "atom": "O3", "which": "the O whose bonds the defect changes most, or one of several such, which is on or near a site of its own, 2.3 Å from the nearest part of the defect", "neighbours_in_r²SCAN": "2 Hf at 1.97 to 2.07 Å and 1 La at 2.26 Å", "Bader_charge_in_r²SCAN_e": -1.29, "against": "the line of O on the same kind of site in the perfect crystal", "shift_eV": {"r²SCAN": -0.61, "HSE06": -0.63, "PBEsol": -0.58}, "shift_from_the_mean_line_of_all_its_sites_eV": {"r²SCAN": -0.86, "HSE06": -0.89, "PBEsol": -0.82}, "agreement_between_methods": "The three methods agree on the sign. They span 0.05 eV, or 8% of their mean size.", "parts_in_r²SCAN_eV": {"initial_state": -0.6, "screening": -0.01}, "alignment_and_images_included_in_r²SCAN_eV": -0.09, "reference_sites_in_r²SCAN": [{"share": 0.5, "neighbours": "4 Hf at 2.14 to 2.25 Å", "Bader_charge_e": -1.35, "shift_from_the_mean_eV": 0.24}, {"is_this_atom's": true, "share": 0.5, "neighbours": "3 Hf at 2.04 to 2.14 Å", "Bader_charge_e": -1.29, "shift_from_the_mean_eV": -0.24}]}, {"line": "Hf 4f", "atom": "Hf9", "which": "of the Hf at and around the defect, the one with the largest initial-state shift, which is on or near a site of its own, 3.4 Å from the nearest part of the defect", "neighbours_in_r²SCAN": "7 O at 2.04 to 2.26 Å", "Bader_charge_in_r²SCAN_e": 2.63, "against": "the line of Hf in the perfect crystal", "shift_eV": {"r²SCAN": -0.34, "HSE06": -0.36, "PBEsol": -0.34}, "agreement_between_methods": "The three methods agree on the sign. They span 0.02 eV, or 6% of their mean size.", "parts_in_r²SCAN_eV": {"initial_state": -0.32, "screening": -0.02}, "alignment_and_images_included_in_r²SCAN_eV": -0.09, "reference_sites_in_r²SCAN": [{"neighbours": "7 O at 2.04 to 2.25 Å", "Bader_charge_e": 2.65}]}], "structure_in_r²SCAN": {"shape": "One La lies on a 7-fold site of Hf, with 7 O at 2.24 to 2.44 Å.", "largest_force_eV_per_Å": 0.02, "triplet_above_the_closed_shell_at_this_structure_and_k_point_eV": 4.7, "nearest_and_most_shifted_atoms": {"columns": "atom, x, y and z (Å from the defect's middle), Bader charge (e), and initial-state shift (eV; Hf 4f and O 1s) from its own site in the perfect crystal, or for one of the defect's own atoms from its reference", "rows": ["La1 0.000 0.000 0.000 +2.13 –", "O2 -1.941 -1.033 -0.410 -1.29 -0.46", "O3 -1.158 1.801 0.712 -1.29 -0.60", "O4 0.828 -1.543 1.518 -1.34 -0.38", "O5 -0.772 0.754 -2.136 -1.29 -0.47", "O6 1.265 -1.603 -1.310 -1.34 -0.32", "O7 1.725 1.281 -1.135 -1.35 -0.46", "O8 1.256 1.205 1.712 -1.35 -0.43", "Hf9 -2.470 -0.359 -2.276 +2.63 -0.32", "Hf10 2.316 -2.550 0.396 +2.64 -0.16", "Hf11 -0.408 2.278 2.583 +2.64 -0.27", "Hf12 2.247 2.668 0.385 +2.64 -0.17", "Hf13 0.482 2.228 -2.685 +2.63 -0.28", "Hf14 2.709 -0.351 -2.245 +2.65 -0.21", "Hf15 1.852 -0.358 3.026 +2.64 -0.19", "O16 -2.086 -1.841 2.260 -1.31 -0.10", "O17 3.106 -1.823 2.285 -1.29 -0.34", "O18 -4.149 -1.482 -1.284 -1.35 -0.44"]}, "primitive_cell_Å": ["5.1136 0.0000 -0.0068", "0.0000 5.1816 0.0000", "-0.8647 0.0000 5.2237"], "supercell_matrix": [[-1, 2, -1], [1, 2, 1], [2, -1, -1]], "nearest_image_Å": 12.4}, "run_times": ["r²SCAN relaxation in VASP, with core levels and a triplet's single point (144 atoms): 563 s on 16 vCPUs (AMD EPYC).", "r²SCAN relaxation of the perfect cell in VASP, with core levels and Bader charges (144 atoms): 341 s on 16 vCPUs (AMD EPYC).", "r²SCAN single point in VASP, and its Bader charges in critic2, 2 runs (144 atoms): 213 to 274 s each on 16 vCPUs (AMD EPYC).", "r²SCAN single points without a core hole and with each, in VASP, from a semilocal warm-up, 3 runs (144 atoms): 580 to 1,218 s each on 16 vCPUs (AMD EPYC).", "HSE06 single point without a core hole, in VASP, from a semilocal warm-up, 2 runs (144 atoms): 1,096 to 2,219 s each on 16 vCPUs (AMD EPYC, Intel Xeon).", "HSE06 single point with a core hole, in VASP, from a semilocal warm-up, 5 runs (144 atoms): 1,254 to 1,964 s each on 16 vCPUs (AMD EPYC, Intel Xeon).", "PBEsol single points without a core hole and with each, in VASP, from a semilocal warm-up, 3 runs (144 atoms): 370 to 549 s each on 16 vCPUs (AMD EPYC, Intel Xeon).", "PBEsol single point without a core hole, in VASP, from a semilocal warm-up (144 atoms): 222 s on 16 vCPUs (AMD EPYC)."]}